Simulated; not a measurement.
{"formula": "CsK2PuF6", "space_group": "R3", "property": "orbital make-up of the electronic states", "method": {"name": "r²SCAN+U (U = 1 eV on Pu), with Löwdin's projections of the states", "program": "dft", "known_error": "We haven't tested it with a U on an f shell, and without a U another choice of orbitals often changes a share by 10 to 60% of itself, and typically moves a centre by 0.1 eV, or by 0.3 for an early metal's d and 0.7 for a metal's p."}, "notes": ["The DFT code projects the states on free atoms' orbitals, made orthogonal by Löwdin's method, and our own script averages over energy, so counts and shares are approximate.", "A shell's centre is the mean energy of the middle 80% of its filled states, over all its element's atoms, and its marks are the means around their 10% and 90% points. Its count includes its share of the bonds, so a formally empty shell has one too.", "What a shell has below the lowest energy that is counted, as in the 2s bands of N, O and F, is left out, so its count can be short.", "Energies are from the valence-band top, and states are counted down to −12 eV, or −17 for Cs 5p and K 3p. A shell may have gaps between its marks, so its centre is a mean and needn't be a level. Weight in a distant band can pull a mark far out, and the centre too.", "The U lowers the filled states of the shell that it acts on and raises the empty ones, so these figures depend on its size.", "In reality the 5f states of Pu are much changed by spin–orbit coupling and by correlation, which are left out, so their figures are only a rough guide.", "The shares of the highest filled and the lowest empty state are means over any states that are degenerate with them. Those within 0.3 eV can differ, since a flatter band nearby can outweigh that state.", "The rest of the states lies in shells that aren't named, such as most elements' outer s, or in no orbital, as between the atoms. Most metals' empty p shells aren't projected on, so their neighbours' counts and shares take in part of that weight.", "The empty d shell of Cs isn't projected on, so the other atoms' shares take in part of that weight.", "The d shell of Pu is wide enough to take in part of the neighbours' states, so its weight in the filled states can be too high.", "These states are calculated without spin–orbit coupling, which would split Cs 5p.", "The remaining notes are on the crystal's structure and ground state.", "With spin–orbit coupling a gap in r²SCAN+U is usually too narrow, so it needn't be nearer the real one than the gap without.", "r²SCAN+U can choose the wrong magnetic order, or give one to a crystal that really has none."], "caution": "The crystal's structure or ground state is in some doubt; see the notes after the results.", "structure": {"cell": {"a": 6.686, "c": 17.259}, "sites": [["Cs", "3a", 0, 0, 0], ["K", "3a", 0, 0, 0.2177], ["K", "3a", 0, 0, 0.7302], ["Pu", "3a", 0, 0, 0.5182], ["F", "9b", 0.0361, 0.3479, 0.1256], ["F", "9b", 0.0991, 0.7037, 0.274]], "relaxed_in": "r²SCAN+U (U = 1 eV on Pu)", "starting_structure": "a calculated one from the Alexandria database"}, "values": {"filled_shells": {"Cs 5p": {"electrons_per_atom": 5.9, "centre_eV": -8.68, "lower_mark_eV": -8.7, "upper_mark_eV": -7.8}, "K 3p": {"electrons_per_atom": 6.0, "centre_eV": -13.62, "lower_mark_eV": -13.7, "upper_mark_eV": -13.5}, "Pu 6d": {"electrons_per_atom": 0.9, "centre_eV": -5.38, "lower_mark_eV": -5.8, "upper_mark_eV": -5.1}, "Pu 5f": {"electrons_per_atom": 5.2, "centre_eV": -0.37, "lower_mark_eV": -2.8, "upper_mark_eV": 0.0}, "F 2p": {"electrons_per_atom": 5.6, "centre_eV": -4.88, "lower_mark_eV": -5.6, "upper_mark_eV": -4.4}}, "shares_within_0.3_eV_of_the_valence_band_top_percent": {"Pu 5f": 96, "F 2p": 3, "the rest": 1}, "shares_within_0.3_eV_of_the_conduction_band_bottom_percent": {"Pu 5f": 92, "F 2p": 4, "the rest": 3}, "shares_of_the_highest_filled_state_percent": {"Pu 5f": 99}, "shares_of_the_lowest_empty_state_percent": {"Pu 5f": 61, "F 2p": 3, "the rest": 35}, "other_spins_edge_below_the_valence_band_top_eV": 4.24, "other_spins_edge_above_the_conduction_band_bottom_eV": 0.35, "top_and_bottom_have_opposite_spins": false}, "ground_state": {"method": "r²SCAN+U", "program": "dft", "energy_above_hull_meV_per_atom": 49, "magnetic_order": "ferromagnetic", "kind_of_order_is_decided_in_this_method": false}, "notes_on_the_results": {"notes": ["The highest energy at which Cs 5p holds most of the states is −8.64 eV, and the next band begins 2.85 eV above that. The highest energy at which K 3p holds most of the states is −13.44 eV, and the next band begins 4.70 eV above that.", "The remaining notes are on the crystal's structure and ground state.", "The ground state's moments on plutonium are the spins alone, without the orbital moments that spin–orbit coupling brings. The real moments on plutonium, and their order, may be quite different, or they may vanish.", "The magnetic order is undecided, since the lowest states are too close to rank with confidence.", "The gap depends on the order: in r²SCAN+U and on the same k-points, another state, with opposed spins and no net moment, has a gap that is 0.06 eV wider.", "An order of the f orbitals strains the crystal by up to 0.6% and shifts atoms by up to 0.07 Å, which is averaged out in the structure that is given.", "The electrons with a U may settle in several states, and this is the lowest that a search found in this cell."]}, "run_times": {"this_property": ["r²SCAN+U single point with density of states (10 atoms, 5×5×5 k-mesh, 10×10×10 k-mesh for the density of states, spin-polarised): 6.0 min on 16 vCPUs (Intel Xeon)."]}}